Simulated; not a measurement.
{"property": "capture of carriers at a defect's level", "host": "β-Si₃N₄", "formula": "Si3N4", "space_group": "P6_3/m", "defect": "As on a site of N", "symbol": "As_N", "level": "(0/-1)", "series": ["Capture at the levels of As_N in β-Si₃N₄", "Capture at the (0/-1) level of As_N in β-Si₃N₄, alone and with a neighbouring defect", "Capture at the (0/-1) level of defects on a site of N in β-Si₃N₄", "Capture at the (0/-1) level of As on an anion's site, in several hosts"], "method": "Every value is calculated by DFT, and not measured, in our plane-wave PAW DFT code. Each is under its method's name: the screened hybrid HSE06; DD-r²SCAN, which is r²SCAN with a share of 1/ε∞ = 0.248 of unscreened exact exchange; the middle-range hybrid HISS; or plain r²SCAN, whose gap is too narrow. The cell has 168 sites, on r²SCAN's lattice, with one mean-value k-point and smooth cutoffs centred on 480 eV (HSE06 and HISS) and 510 eV (DD-r²SCAN and r²SCAN). Each charge's start came from a search of many sites, shapes and spins in r²SCAN and HSE06. HSE06 relaxed those starts. To find two states that a downhill path joins, one charge's structure is then given the other charge and relaxed. Each method relaxed both states at those spins, and followed each along the line through the minima, with closed shells kept unpolarised. Lower electronic states were searched for at both minima's structures, and not at the other points. The points take a looser SCF tolerance than the default, which moved a test's energy by under 0.2 meV. Where the carrier leaves its orbital on the defect, the difference of the two curves is extended as a straight line. Levels have Kumagai and Oba's correction (Phys. Rev. B 89, 195205), and count from that method's own band edges. The ions beyond the cell are added, as a second vibration that a point charge displaces, to the relaxation energies, Huang–Rhys factors, light, barriers and cross-sections. Cross-sections follow Alkauskas, Yan and Van de Walle (Phys. Rev. B 90, 075202), on each method's anharmonic curves. All take HSE06's electron–phonon coupling with the bands within 26 meV of the edge, uncorrected for the cell's charge, and a point charge's Sommerfeld factor at HSE06's harmonic mean mass. That analysis is by our own code. There is no spin–orbit coupling, dispersion term, vibrational entropy or narrowing of the gap by vibrations.", "lab_check": {"result": "This kind missed most of the marks that were set before it was compared with measurements. Only its levels passed. The figures are HSE06's, mostly for Si, Ge and GaN, and no gate oxide or silicon nitride was checked.", "levels": "Passed in HSE06 and DD-r²SCAN, and missed in the other two. 55 of 57 were found, and missed by 0.13 eV on average (10% of the gap), and by up to 0.67. DD-r²SCAN's missed by 0.13, HISS's by 0.18 and r²SCAN's by 0.28. Differences within a host missed by 0.14 eV, which is 90% of their mean size, though those over 0.2 eV had the right sign in 93% of pairs. The only three in oxides (Ga₂O₃ and ZnO) were all about 0.4 eV too shallow (34 to 71% of their depth). HSE06's gaps of GaN and AlN are 8% too narrow, and the other hybrids' 5 to 16% too wide. Oxides' gaps may be further off.", "relaxation_energies": "Missed. 20 were too large by 0.17 eV on average (53% of the measured mean), as an offset and not a factor, and the other hybrids' were larger still. In GaN about 0.07 eV of that comes from how the measured ones are defined. Changes within a host were good to 28%, and those over 0.1 eV had the right sign in 96% of pairs. Ten phonon energies were 37% too low, largely as they leave out the ions beyond the cell.", "light": "Missed. All 16 energies were too low, by 0.45 eV on average (17%; DD-r²SCAN's missed by 12% and HISS's by 11%) and by up to 1.3 in ZnO, though changes over 0.2 eV within a host all had the right sign. Ten widths in GaN were within 11% on average, but their order was unreliable.", "cross_sections": "Missed badly. 30 of 44 got a value. The 16 that release under three times their relaxation energy were off by a median factor of 10, and by up to 10⁵. The other 14 were off by a median factor of about 6,000, and by up to 10¹⁰ or more, nearly all too low, as were all 7 at attractive centres.", "barriers": "Missed. The cross-sections' own had a value for only 11, which missed by 0.02 eV on average, or as much as their size. Of the 16 classical barriers on the curves, 8 were under 0.1 eV, and the rest were 0.12 to 2.3 eV. So a high barrier or a small cross-section here doesn't show that the real capture is slow."}, "known_error": "A random sample, of 69 levels of 25 defects, was repeated in HSE06 in a cell about twice as large, at one k-point. In gaps over 2 eV the levels moved by 0.3% of the gap on average, the relaxation energies by 1.5% of their mean and the barriers by 5% of theirs. In narrower gaps those were 1.3%, 7% and 27%, the last mostly in a few cases. Cross-sections typically moved under twofold, but at worst by over 10⁵ (in Ge). By the later, fuller set of those repeats, about one in nine distances between the minima, and one in seven Huang–Rhys factors, moved by 10% or more. Searching 26 crossings in all coordinates changed their barriers by about 20% of their mean, and lowered 5 by over 0.1 eV. In a small cell, VASP's HSE06 repeated 172 sums of the two relaxation energies to 0.3% of their mean in the wider gaps, and to 0.5% in the narrower. In one more it ended in another electronic state, and was 55% higher. A barrier that rests on an extended curve is rough. Searching 47 defects again, with three times the random moves, found a state that was over 0.1 eV lower at 5 of their 154 stable charges (3%), all in oxides.", "definitions": "Q is the mass-weighted distance along the straight line from the higher charge's minimum (x = 0) to the lower's (x = 1). A charge's relaxation energy is its energy at the other's structure above its own minimum. Its phonon energy is from the cell's curvature along Q about that minimum, and its Huang–Rhys factor counts the phonons in its relaxation. A barrier on the curves is the least classical energy at which the two states meet, with the carrier at its band's edge. Tunnelling or a crossing off the line can make a real activation energy far lower, and a repulsive centre's field adds to it. Marcus's is (released − λ)²/4λ, for the mean relaxation energy λ, where the two are within twofold. A capture is inverted if it releases more than the final charge's relaxation energy. Light's energies are vertical ones, between the level and that band's edge. They're given where they lie in the gap and both charges keep the carrier on the defect, and don't show that it glows. A width is at half height, for a Gaussian. It takes one vibration along the line for all those in the cell, and so is narrower than they would give wherever soft and stiff ones both take part. A cross-section is for direct capture by many phonons alone, into one final structure, and is the coefficient over √(3kT/m), with the density-of-states mass. It leaves out capture through excited or hydrogen-like states, other vibrations, Auger capture and light, so a real one can be far larger. The carrier is taken to be in its band, though many oxides trap holes by themselves. A host's atom between the sites, with an empty site beside it, has sometimes just swung aside by about 1 Å, with its bonds whole. A small v is a vacancy.", "notes_with_values_in_HSE06_unless_they_name_another_method": ["Some of these results are doubtful; see the notes after them."], "band_gap_eV": {"HSE06": 5.77, "DD-r²SCAN": 6.95, "HISS": 6.62, "r²SCAN": 4.99}, "level_above_valence_band_eV": {"HSE06": 5.26, "DD-r²SCAN": 5.77, "HISS": 5.85, "r²SCAN": 4.55}, "distance_between_the_minima_u½Å": {"HSE06": 2.66, "DD-r²SCAN": 2.63, "HISS": 2.62, "r²SCAN": 2.65}, "longest_move_of_an_atom_Å": {"HSE06": 0.27, "DD-r²SCAN": 0.26, "HISS": 0.26, "r²SCAN": 0.27}, "part_of_each_relaxation_energy_from_ions_beyond_the_cell_eV": 0.21, "states": [{"charge": 0, "net_spin_μB": 0, "structure_in_HSE06": "One As lies 0.90 Å from a 3-fold site of N, with 3 Si at 2.17 to 2.19 Å and 4 N at 2.78 to 2.81 Å.", "relaxation_energy_eV": {"HSE06": 1.87, "DD-r²SCAN": 1.99, "HISS": 2.01, "r²SCAN": 1.86}, "phonon_energy_meV": {"HSE06": 44, "DD-r²SCAN": 46, "HISS": 47, "r²SCAN": 45}, "Huang_Rhys_factor": {"HSE06": 39.0, "DD-r²SCAN": 40.0, "HISS": 40.0, "r²SCAN": 39.0}}, {"charge": -1, "net_spin_μB": 1, "structure_in_HSE06": "One As lies 0.80 Å from a 3-fold site of N, with 3 Si at 2.15 to 2.25 Å and 1 N at 2.72 Å.", "relaxation_is_a_rough_one_from_an_extended_curve_in": "HSE06, DD-r²SCAN, HISS and r²SCAN", "relaxation_energy_eV": {"HSE06": 1.55, "DD-r²SCAN": 1.53, "HISS": 1.49, "r²SCAN": 1.52}, "phonon_energy_meV": {"HSE06": 45, "DD-r²SCAN": 48, "HISS": 48, "r²SCAN": 45}, "Huang_Rhys_factor": {"HSE06": 32.0, "DD-r²SCAN": 29.0, "HISS": 28.0, "r²SCAN": 31.0}}], "electron_capture": {"reaction": "As_N(0) + e⁻ → As_N(-1)", "centre": "neutral", "energy_released_eV": {"HSE06": 0.51, "DD-r²SCAN": 1.18, "HISS": 0.78, "r²SCAN": 0.44}, "barrier_rests_on_an_extended_curve_in": "HSE06, DD-r²SCAN and r²SCAN", "barrier_on_the_curves_eV": {"DD-r²SCAN": 0.03}, "Marcus's_barrier_eV": {"HSE06": 0.21, "DD-r²SCAN": 0.05, "HISS": 0.13, "r²SCAN": 0.23}, "absorbed_light_that_frees_the_carrier_eV": {"HSE06": 2.39, "DD-r²SCAN": 3.17, "HISS": 2.79, "r²SCAN": 2.3}, "direct_multiphonon_cross_section_at_300_K_cm²": {"HSE06": 6e-17, "DD-r²SCAN": 2.4e-14, "HISS": 9.5e-16, "r²SCAN": 2.8e-17}, "its_range_among_the_hybrids_in_decades": 2.6, "in_HSE06": {"coupling_eV_per_u½Å": 0.069, "coupling_taken_at": "As_N(-1)", "Sommerfeld_factor_at_300_K": 1.0, "coefficient_at_300_K_cm³_per_s": 8.4e-10, "cross_section_cm²": {"150 K": 7e-18, "450 K": 2.2e-16}, "its_activation_energy_near_300_K_eV": 0.09}}, "hole_capture": {"reaction": "As_N(-1) + h⁺ → As_N(0)", "centre": "attractive", "energy_released_eV": {"HSE06": 5.26, "DD-r²SCAN": 5.77, "HISS": 5.85, "r²SCAN": 4.55}, "barrier_rests_on_an_extended_curve_in": "HSE06, DD-r²SCAN and HISS", "barrier_on_the_curves_eV": {"HSE06": "over 2.5", "DD-r²SCAN": "over 2.5", "HISS": "over 2.5"}, "Marcus's_barrier_eV": {"HSE06": 1.83, "DD-r²SCAN": 2.29, "HISS": 2.4, "r²SCAN": 1.21}, "emitted_light_eV": {"HSE06": 3.38, "DD-r²SCAN": 3.78, "HISS": 3.84, "r²SCAN": 2.69}, "its_width_at_0_K_eV": {"HSE06": 0.74, "DD-r²SCAN": 0.77, "HISS": 0.78, "r²SCAN": 0.73}, "doubts_on_the_cross_section": "An attractive centre often captures much faster through its hydrogen-like states.", "direct_multiphonon_cross_section_at_300_K_cm²": {"HSE06": "under 1e-24", "DD-r²SCAN": "under 1e-24", "HISS": "under 1e-24", "r²SCAN": 3.6e-24}, "in_HSE06": {"coupling_eV_per_u½Å": 0.033, "coupling_taken_at": "As_N(-1)", "Sommerfeld_factor_at_300_K": 21.0}}, "agreement_between_methods": {"the_level_lies": {"in the gap's upper half": "HSE06, DD-r²SCAN, HISS and r²SCAN"}, "the_lower_barrier_on_the_curves_is": {"the electron's": "HSE06, DD-r²SCAN, HISS and r²SCAN"}, "the_electron's_capture_is": {"not inverted": "HSE06, DD-r²SCAN, HISS and r²SCAN"}, "the_hole's_capture_is": {"inverted": "HSE06, DD-r²SCAN, HISS and r²SCAN"}, "range_of_λ_among_the_hybrids_as_percent_of_its_mean": 2}, "atoms_in_HSE06": {"orbital_that_takes_the_carrier": "By Löwdin's projections at x = 0.5 and one k-point, which can make like atoms differ, it has 26% on Si3 (mostly p), 14% on Si6 (mostly p), 8% on N2 (mostly s) and 5% on N1 (mostly s), and 9% on the half of the atoms that is furthest from the defect.", "bonds_and_near_distances_that_change_most_Å_from_0_to_-1": ["Si3–Si6 2.809 → 2.441", "N4–Si6 1.722 → 1.798", "Si3–As1 2.190 → 2.252", "Si5–N2 1.756 → 1.706", "Si4–N1 1.762 → 1.729", "Si3–N3 1.721 → 1.750"], "columns": "atom | place at x = 0, in Å from the defect's middle | move to x = 1, in Å | moments at x = 0 and 1, in μB | Bader charges likewise", "nearest_atoms": ["As1 | 0.00 0.00 0.00 | -0.01 -0.13 0.13 | 0.00 0.01 | -1.78 -1.81", "Si1 | 2.13 0.39 0.00 | -0.05 -0.03 0.01 | 0.00 0.00 | 3.02 3.00", "Si2 | -0.58 -1.36 -1.61 | 0.00 0.01 0.03 | 0.00 0.00 | 2.96 2.95", "Si3 | -0.58 -1.36 1.61 | -0.10 -0.05 0.24 | 0.00 0.28 | 2.96 2.59", "N1 | -2.23 -0.78 1.52 | -0.06 0.03 -0.03 | 0.00 0.06 | -2.39 -2.41", "Si4 | -2.93 -0.25 0.00 | -0.01 0.02 -0.02 | 0.00 0.02 | 3.18 3.17", "N2 | 0.32 -0.81 2.99 | 0.16 0.03 0.03 | 0.00 0.11 | -2.39 -2.48", "Si5 | 1.76 0.20 2.92 | 0.10 0.03 0.01 | 0.00 0.03 | 3.18 3.18", "N3 | -0.70 -3.07 1.48 | 0.00 -0.04 -0.02 | 0.00 0.04 | -2.39 -2.40", "Si6 | -0.49 -1.32 4.42 | -0.05 -0.01 -0.13 | 0.00 0.18 | 3.19 3.07", "N4 | 0.32 -0.83 5.86 | -0.03 0.00 -0.05 | 0.00 0.00 | -2.40 -2.38"]}, "curves_in_HSE06": {"columns": "x | Q in u½Å | the cell's energy in eV above its own minimum, of As_N(0) | of As_N(-1). Brackets mark a point that the curve leaves out, as one charge's electrons are changing their state there or before it, and a dash one that wasn't obtained.", "points": ["-1.26 | -3.34 | 2.596 | –", "-0.92 | -2.45 | 1.398 | –", "-0.60 | -1.60 | 0.598 | –", "-0.29 | -0.77 | 0.139 | (0.875)", "0.00 | 0.00 | 0.000 | (0.768)", "0.25 | 0.66 | 0.104 | (0.630)", "0.50 | 1.33 | 0.418 | 0.344", "0.75 | 1.99 | 0.940 | 0.097", "1.00 | 2.66 | 1.669 | 0.000", "1.31 | 3.47 | 2.834 | 0.173", "1.57 | 4.16 | 4.010 | 0.617", "1.84 | 4.88 | 5.384 | 1.412", "2.12 | 5.62 | (6.907) | 2.604"]}, "host_crystal": {"primitive_cell_Å": ["0.0000 0.0000 -2.9061", "3.8027 -6.5865 0.0000", "-7.6055 0.0000 0.0000"], "supercell_matrix": [[0, 2, 1], [0, 1, -1], [-4, -1, 0]], "nearest_image_Å": 13.2, "means_over_directions_in_r²SCAN": {"optical_permittivity": 4.02, "static_permittivity": 7.75, "mean_longitudinal_optical_phonon_meV": 130}, "masses_of_one_band_and_valley_in_HSE06": {"electron": {"density_of_states": 0.71, "harmonic_mean": 0.47}, "hole": {"density_of_states": 1.0, "harmonic_mean": 0.96}}}, "notes_on_the_results": {"notes_with_values_in_HSE06_unless_they_name_another_method": ["As_N(-1) is never the lowest charge (a negative U), by at least 0.17 eV: 0 and -2 are equal at 5.09 eV from the valence band's edge."]}, "run_times": ["HSE06 relaxation and search for lower electronic states in our DFT code, 3 runs (168 atoms): 17 to 30 s each on one H200.", "HSE06 in our DFT code: both charges' relaxations, the points of both curves, and the searches for lower electronic states (168 atoms): 128 s on one H200.", "HSE06 relaxation of the perfect supercell, and band edges in the primitive cell, in our DFT code (168 atoms): 27 s on one H200.", "HSE06 electron–phonon couplings with the band edges in our DFT code (168 atoms): 91 s on one H200.", "DD-r²SCAN in our DFT code: both charges' relaxations, the points of both curves, and the searches for lower electronic states (168 atoms): 241 s on one H200.", "DD-r²SCAN relaxation of the perfect supercell, and band edges in the primitive cell, in our DFT code (168 atoms): 17 s on one H200.", "HISS in our DFT code: both charges' relaxations, the points of both curves, and the searches for lower electronic states (168 atoms): 170 s on one H200.", "HISS relaxation of the perfect supercell, and band edges in the primitive cell, in our DFT code (168 atoms): 37 s on one H200.", "r²SCAN in our DFT code: both charges' relaxations, the points of both curves, and the searches for lower electronic states (168 atoms): 412 s on 32 vCPUs (Intel Xeon).", "r²SCAN relaxation of the perfect supercell, and band edges in the primitive cell, in our DFT code (168 atoms): 12 s on 32 vCPUs (AMD EPYC)."]}